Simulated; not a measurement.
{"formula": "C14H9BrN2", "space_group": "P2_1", "property": "band gap", "method": {"name": "HSE06, without phonons or spin–orbit coupling, but for the values that name the coupling", "program": "dft", "known_error": ""}, "notes": ["HSE06's band edges were sought on its k-mesh, at points where the ground state's bands lie at or near their edges, and where its own levels pointed to a narrower gap. So a place that symmetry doesn't fix is usually taken from those bands, and is only rough.", "Coordinates of k are in the reciprocal axes of the conventional cell."], "values": {"band_gap_eV": 3.24, "gap_type": "indirect", "valence_top_at": "near k = (0, 0.2, 0)", "conduction_bottom_at": "near k = (0, 0.43, 0.08)", "least_direct_gap_eV": 3.3, "least_direct_gap_at": "near k = (0, 0.27, 0)", "band_gap_with_spin_orbit_eV": 3.23}, "structure": {"cell": {"a": 9.373, "b": 4.894, "c": 12.175, "beta": 105.65}, "sites": [["C", "2a", 0.0299, 0, 0.3806], ["C", "2a", 0.0422, 0.2519, 0.8224], ["C", "2a", 0.0864, 0.1164, 0.9284], ["C", "2a", 0.1007, 0.0722, 0.2944], ["C", "2a", 0.1104, 0.1791, 0.7353], ["C", "2a", 0.1933, 0.9176, 0.9472], ["C", "2a", 0.216, 0.2855, 0.3137], ["C", "2a", 0.2192, 0.9723, 0.7549], ["C", "2a", 0.2569, 0.4379, 0.415], ["C", "2a", 0.2587, 0.8477, 0.8597], ["C", "2a", 0.2876, 0.3397, 0.2288], ["C", "2a", 0.3654, 0.6387, 0.4299], ["C", "2a", 0.395, 0.541, 0.244], ["C", "2a", 0.4346, 0.692, 0.3445], ["H", "2a", 0.0353, 0.1699, 0.9954], ["H", "2a", 0.0593, 0.1021, 0.463], ["H", "2a", 0.2045, 0.4022, 0.483], ["H", "2a", 0.2263, 0.8135, 0.0288], ["H", "2a", 0.2579, 0.2213, 0.1509], ["H", "2a", 0.27, 0.9199, 0.6877], ["H", "2a", 0.396, 0.7559, 0.5084], ["H", "2a", 0.4492, 0.5785, 0.1771], ["H", "2a", 0.4818, 0.3503, 0.6442], ["N", "2a", 0.0632, 0.9479, 0.1943], ["N", "2a", 0.0723, 0.3106, 0.6333], ["Br", "2a", 0.406, 0.5714, 0.8921]], "relaxed_in": "r²SCAN+rVV10", "starting_structure": "a measured one from the Crystallography Open Database"}, "ground_state": {"method": "r²SCAN+rVV10", "program": "dft", "energy_above_hull_meV_per_atom": 266, "band_gap_eV": 2.59, "magnetic_order": "none"}, "notes_on_the_results": {"notes": ["The gap with spin–orbit coupling is HSE06's, less the 0.01 eV that the coupling takes from the gap in r²SCAN on this structure.", "The remaining notes are on the crystal's structure and ground state.", "Its volume ends 6% smaller than in the measured structure from which it began. The calculation leaves out thermal and zero-point expansion."]}, "run_times": {"this_property": ["HSE06 single point with band energies (52 atoms, 18 k-points, bands at 9 k-points): 50 s on 16 vCPUs (AMD EPYC).", "r²SCAN single point, 2 runs (52 atoms): 9 s (18 k-points) and 19 s (72 k-points) on 16 vCPUs (AMD EPYC).", "r²SCAN single point with band energies, 2 runs (52 atoms, 18 k-points): 17 s (bands at 30 k-points) and 25 s (bands at 62 k-points) on 16 vCPUs (AMD EPYC).", "r²SCAN+SOC single point with band energies (52 atoms, 18 k-points, with a search for the band edges over many further k-points): 2.4 min on 16 vCPUs (AMD EPYC).", "Together these used 71 vCPU-minutes.", "Of these, the runs added for a study of the band edges with spin–orbit coupling (methods run: r²SCAN, r²SCAN+SOC) used 58 vCPU-minutes.", "A calculation may also rest on runs that weren't added for it."]}}